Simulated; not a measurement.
{"formula": "LiPdAu2O4", "space_group": "C2/m", "property": "relaxed structure and formation energy", "method": {"name": "r²SCAN", "program": "our DFT code", "known_error": "On oxides and halides in our tests, it missed measured formation enthalpies by 0.07 eV per atom and volumes by 1% on average. Its competing phases and elements may have used any of our builds. Put on one zero, their energies agreed within 0.13 meV per atom in nine of ten, but about one magnetic run in fifty ended in another state."}, "notes": ["A learned potential took the relaxation's first steps, and DFT finished it. No distortion of lower symmetry was looked for, except any that an order of spins or orbitals brings, so the crystal may be unstable against one.", "The values with spin–orbit coupling rest on a further run, with no atom moved. All the others leave it out. In our tests on six compounds, our DFT code and VASP differed by 0.01 eV per atom on average in the coupling's effect on the formation energy.", "The hull is built from a list of measured and predicted phases of these elements, in the same method. Most of those were relaxed by a learned potential and then loosely by DFT, which in a few left the potential's cell as it was.", "In our tests the cohesive energies of 22 transition metals missed by 0.4 eV per atom on average, and a compound carries its elements' errors in proportion.", "The states at the Fermi level are averaged over about 0.1 eV.", "A label such as O1 counts that element's sites, in the structure's order.", "The formation energy is relative to bcc Li, fcc Pd (ferromagnetic in r²SCAN, unlike the real metal; the moments lower that metal by about 10 meV per Pd atom), fcc Au and O₂ molecules.", "Our list of phases has no other structure of this formula, so none was compared."], "values": {"formation_energy_eV_per_atom": -0.687, "energy_above_hull_meV_per_atom": 25, "cohesive_energy_eV_per_atom": 3.67, "band_gap_eV": 0.0, "states_at_fermi_level_per_eV_per_atom": 0.41, "unenhanced_sommerfeld_coefficient_mJ_per_K2_per_mol_of_atoms": 0.96, "density_g_per_cm3": 10.05, "volume_Å3_per_atom": 11.8, "magnetic_order": "none", "formation_energy_with_spin_orbit_eV_per_atom": -0.701, "band_gap_with_spin_orbit_eV": 0.0, "states_at_fermi_level_with_spin_orbit_per_eV_per_atom": 0.36, "dimensions_of_bonding": 3, "is_polar": false, "nearest_neighbours_Å": {"Au–O": 1.96, "Pd–O": 2.0, "Li–O": 2.01}, "neighbours": {"Li": "6 O (2 at 2.01 and 4 at 2.04 Å) [LiO₆ octahedron, angles 83 to 97°]", "Pd": "6 O (2 at 2.00 and 4 at 2.01 Å) [PdO₆ octahedron, angles 82 to 98°]", "Au": "2 O at 1.96 and 2.02 Å (177° apart) and 2 Au at 2.86 Å", "O1": "1 Li at 2.01 Å, 2 Pd at 2.01 Å and 1 Au at 2.02 Å", "O2": "1 Au at 1.96 Å, 1 Pd at 2.00 Å and 2 Li at 2.04 Å"}, "shortest_distances_of_other_pairs_Å": {"Li–Pd": 2.98, "Li–Li": 3.05, "Pd–Pd": 3.05, "Pd–Au": 3.41, "Li–Au": 3.5}, "lowest_mixture_of_other_formulas": [{"formula": "LiPd3Au4O8", "space_group": "R-3m", "share_of_atoms": 0.667, "formation_energy_eV_per_atom": -0.555, "structure_is_by_analogy": true}, {"formula": "LiAuO2", "space_group": "P4_2/mmc", "share_of_atoms": 0.333, "formation_energy_eV_per_atom": -1.025, "structure_is_by_analogy": true}], "energy_above_that_mixture_meV_per_atom": 25}, "structure": {"cell": {"a": 12.186, "b": 3.048, "c": 5.128, "beta": 97.7}, "sites": [["Li", "2a", 0, 0, 0], ["Pd", "2d", 0, 0.5, 0.5], ["Au", "4i", 0.2513, 0, 0.7367], ["O", "4i", 0.0843, 0, 0.6896], ["O", "4i", 0.4134, 0, 0.8046]], "relaxed_in": "r²SCAN", "before_relaxation": {"source": "a calculated one, made by putting other elements into a structure from the Materials Project or the Crystallography Open Database and relaxing it with the learned potential PET-OMat", "space_group": "C2/m", "cell": {"a": 12.267, "b": 3.059, "c": 5.293, "beta": 96.95}, "sites": [["Li", "2a", 0, 0, 0], ["Pd", "2d", 0, 0.5, 0.5], ["Au", "4i", 0.2511, 0, 0.7373], ["O", "4i", 0.0841, 0, 0.6898], ["O", "4i", 0.4136, 0, 0.7993]]}}, "notes_on_the_results": {"notes": ["Through its 6 O, Li shares edges with 2 Li and 4 Pd. Through its 6 O, Pd shares edges with 4 Li and 2 Pd. That count leaves out Au.", "No lower state came from starting with parallel or opposed spins."]}, "run_times": {"relaxation_and_ground_state": ["The learned potential PET-MAD, first guess at the structure, which DFT may not use (8 atoms): 20 s on 4 vCPUs (AMD EPYC).", "Our DFT code, r²SCAN single point, 11 runs (8 atoms): from 6 s (200 k-points, light settings) to 15 s (200 k-points, spin-polarised, light settings) on 4 vCPUs, summing to 1.9 min.", "Our DFT code, r²SCAN single point, 8 runs: from 6 s to 20 s (both of those: 16 atoms, 120 k-points, spin-polarised, light settings) on 16 vCPUs, summing to 85 s.", "Our DFT code, r²SCAN relaxation (8 atoms, 450 k-points, 7 steps): 18 s on 16 vCPUs (AMD EPYC).", "Our DFT code, r²SCAN single point with band energies (8 atoms, 560 k-points, bands at 614 k-points): 15 s on 16 vCPUs (Intel Xeon).", "Our DFT code, r²SCAN single point with density of states (8 atoms, 225 k-points, 1,800-point k-mesh for the density of states): 11 s on 16 vCPUs (Intel Xeon).", "Our DFT code, r²SCAN+SOC single point with density of states (8 atoms, 225 k-points, 1,800-point k-mesh for the density of states): 26 s on 16 vCPUs (AMD EPYC).", "Together these used 50 vCPU-minutes."]}}